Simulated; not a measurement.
{"formula": "PtSi", "space_group": "Pnma", "property": "dilute substitutional solute", "of": {"solute": "W"}, "method": {"name": "r²SCAN supercell, relaxed in a fixed cell and corrected for its strain", "program": "dft", "known_error": "In pure non-magnetic metals, plain r²SCAN missed 22 measured heats of solution by 0.13 eV on average and up to 0.5, 32 changes of volume by 0.6 Å³ and up to 3.8, with transition metals' the worst, and 18 bindings with a vacancy by 0.07 eV and up to 0.2, and all three heats at saturation were 0.3 to 0.7 eV too high; no compound was checked."}, "notes": ["One atom of W took the place of one of Pt or Si in a supercell of 64 atoms that repeats every 10.9 Å, and the atoms were relaxed in the fixed cell. Each of two unlike sites was calculated.", "No site between the atoms was calculated. Each relaxation kept its starting symmetry, so a lower form with less would have been missed. Zero-point motion and the entropy of vibrations are left out.", "The values leave out spin–orbit coupling."], "structure": {"cell": {"a": 5.616, "b": 3.61, "c": 5.95}, "sites": [["Pt", "4c", 0.0069, 0.25, 0.1938], ["Si", "4c", 0.3223, 0.25, 0.9176]], "relaxed_in": "r²SCAN", "starting_structure": "a measured one from the Crystallography Open Database"}, "values": {"replaces": "Pt", "heat_of_solution_from_its_element_eV": 0.06, "chemical_potential_of_the_replaced_atom_for_that_heat_from_its_element_eV": -1.38, "heat_of_solution_at_saturation_eV": 0.61, "change_of_volume_Å3_per_solute_atom": -0.1}, "ground_state": {"method": "r²SCAN", "program": "dft", "energy_above_hull_meV_per_atom": 0, "magnetic_order": "none"}, "notes_on_the_results": {"notes": ["Its heat of solution on Pt is 0.06 eV, counted from bcc W (space group Im-3m). That is for the growth of the host that favours the solute most, with a chemical potential, counted from the element at 0 K, of −1.38 eV for Pt, in equilibrium with elemental Si. It would be 3.07 eV on Si, in the growth that favours each. At saturation the heat on Pt is 0.61 eV, with chemical potentials, counted from the elements at 0 K, of −0.17 eV for W and −1.00 eV for Pt, in equilibrium with solid WPt₂Si₃ (structure by analogy). The higher that is, the less dissolves.", "Relaxing moves the nearest atoms: 6 Si by 0.04 Å inwards on average; 2 Pt by 0.03 Å outwards on average. By the cell's stress and the host's bulk modulus, each atom of W would hardly change the crystal's volume, by −0.1 Å³. The W has next to no moment."]}, "run_times": {"this_property": ["Choice of a supercell: 3 s on 16 vCPUs (Intel Xeon).", "r²SCAN single point, 3 runs (8 atoms, 1,152 k-points): 19 to 21 s each on 4 vCPUs (AMD EPYC), summing to 59 s.", "r²SCAN single point, 4 runs (64 atoms): from 62 s (16 k-points, spin-polarised) to 3.6 min (144 k-points) on 16 vCPUs (AMD EPYC), summing to 9.8 min.", "r²SCAN relaxation in a fixed cell, 4 runs (64 atoms, 16 k-points): from 48 s (4 steps) to 81 s (10 steps) on 16 vCPUs (AMD EPYC), summing to 4.0 min.", "Together these used 3.8 vCPU-hours.", "Its runs, timed or not, include those on the perfect crystal, but not any shared ones behind its elements' energies and its competing phases."]}}